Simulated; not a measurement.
{"material": "amorphous La₀.₇Lu₀.₃O₁.₅ on 4H-SiC", "family": "amorphous insulators on GaN and silicon carbide", "design": {"channel": "4H-SiC", "host": "La", "guest": "Lu", "share": 0.3, "nitrogen": 0}, "what": "one cell of amorphous La₀.₇Lu₀.₃O₁.₅", "formula": "La25Lu11O54", "method": "Quenched from the melt with the learned potential PET-MAD, which also gave the vibrations, and relaxed with its cell in r²SCAN (our DFT code). The gap with vibrations is from one snapshot, so its difference from the gap at rest is noisy. A gap is at Γ. It passes over one filled level for every 20 anions, and up to as many empty ones that are spread over fewer than ten atoms. The optical permittivity is from r²SCAN in VASP.", "check_against_measurements": {"summary": "Barriers for holes were compared with 18 photoemission values from three groups, mostly of simple oxides on GaN. A change of insulator within one group's values was 0.63 eV off, against 1.03 eV for predicting no change, but among the metal oxides alone it was hardly better than predicting no change. Barriers for electrons failed the same check (1.6 eV off, no better than no change), and oxynitrides, the interface's own dipole and the other properties are unchecked.", "properties": {"barrier for holes": {"bar": "missed, with an error in a change of 0.63 eV, where 0.5 was allowed and predicting no change gives 1.03", "least_change_taken_as_resolved": "0.65 eV"}}, "failed": {"barrier for electrons": "an error in a change of 1.63 eV, against a bar of 0.50 and 1.60 for predicting no change"}}, "known_limit": "Against 12 measured cases on GaN and SiC, ten of this method's conduction edges were within about 0.8 eV, as often high as low. MgO's was about 3 eV too low, and that of an oxide of Al and Ti 1.5 eV too high. So a change in the barrier for electrons between insulators was no better than predicting none.", "caveats": ["By our own rule, a cell is partly crystallised if its cations' strongest Bragg peak is over half a perfect crystal's. Glassy ones have 0.15 to 0.4 of it, and some lie between.", "The hybrid's gaps of these glasses can miss those of real films by about 2 eV either way. Silica's is 9.9 eV against a measured 8.9 (Afanas'ev and Stesmans, 2000), and MgO's barriers on GaN are 2.3 eV for holes and 0.1 for electrons, against a measured 1.2 and 2.8 (Supardan and colleagues, 2019)."], "quench_ps": 13.8, "partly_crystallised": true, "density_g_cm3": 7.292, "optical_permittivity_zz": 4.25, "gap_ev": {"r2scan": 3.649, "hse06": 4.727, "dielectric_dependent_pbe0": 5.335, "dielectric_dependent_pbe0_with_vibrations": 5.165}, "cations": {"La": {"anions_around": 6.48, "median_bond_angstrom": 2.474}, "Lu": {"anions_around": 6.091, "median_bond_angstrom": 2.25}}, "largest_force_left_ev_angstrom": 0.049, "structure_from_learned_potential": {"lattice_angstrom": [[11.265, 0.0, 0.0], [0.0, 11.265, 0.0], [0.0, 0.0, 11.265]], "sites_fractional": [["O", 0.6281, 0.2261, 0.0137], ["La", 0.4083, 0.1159, 0.1099], ["O", 0.6324, 0.7529, 0.6319], ["O", 0.0839, 0.496, 0.2196], ["La", 0.8014, 0.7047, 0.488], ["Lu", 0.5413, 0.5069, 0.4106], ["O", 0.9405, 0.9323, 0.0069], ["O", 0.1064, 0.7145, 0.9004], ["La", 0.4502, 0.1562, 0.4579], ["Lu", 0.5289, 0.8202, 0.9593], ["La", 0.9671, 0.106, 0.7592], ["La", 0.1591, 0.8942, 0.9946], ["O", 0.5663, 0.9591, 0.09], ["O", 0.3851, 0.3223, 0.1026], ["Lu", 0.462, 0.7689, 0.5468], ["La", 0.6711, 0.9542, 0.6905], ["O", 0.1271, 0.9709, 0.7946], ["La", 0.0991, 0.8409, 0.5907], ["O", 0.5269, 0.9546, 0.5137], ["O", 0.3441, 0.8556, 0.9233], ["O", 0.3526, 0.5172, 0.3323], ["O", 0.0247, 0.4617, 0.9007], ["La", 0.4884, 0.483, 0.0221], ["O", 0.0185, 0.9997, 0.2718], ["O", 0.2746, 0.5365, 0.9973], ["La", 0.7431, 0.3178, 0.5822], ["La", 0.7288, 0.6037, 0.1589], ["O", 0.1646, 0.0215, 0.5048], ["O", 0.7028, 0.5265, 0.522], ["Lu", 0.6808, 0.2691, 0.2104], ["O", 0.2962, 0.1603, 0.3208], ["La", 0.2947, 0.6629, 0.8157], ["La", 0.8311, 0.3762, 0.9395], ["O", 0.1323, 0.2986, 0.0708], ["La", 0.332, 0.0083, 0.7579], ["O", 0.903, 0.6695, 0.054], ["O", 0.7508, 0.8068, 0.294], ["La", 0.1332, 0.2299, 0.5208], ["O", 0.3647, 0.901, 0.2746], ["O", 0.1284, 0.7405, 0.1798], ["O", 0.4431, 0.5663, 0.5832], ["O", 0.221, 0.7071, 0.4422], ["Lu", 0.5389, 0.2013, 0.8373], ["La", 0.2422, 0.355, 0.2437], ["O", 0.5439, 0.3372, 0.5147], ["O", 0.7024, 0.1658, 0.7357], ["O", 0.0332, 0.2417, 0.3248], ["O", 0.8361, 0.3827, 0.1484], ["O", 0.802, 0.1028, 0.1905], ["Lu", 0.0679, 0.6414, 0.3453], ["O", 0.815, 0.4373, 0.7372], ["La", 0.5755, 0.9099, 0.2908], ["La", 0.7376, 0.0392, 0.9994], ["O", 0.5188, 0.7057, 0.3778], ["O", 0.2043, 0.0461, 0.1216], ["O", 0.3545, 0.16, 0.9102], ["O", 0.8774, 0.5912, 0.3238], ["O", 0.688, 0.5258, 0.9624], ["O", 0.5076, 0.3941, 0.8109], ["La", 0.0168, 0.4856, 0.6943], ["La", 0.882, 0.0971, 0.3878], ["O", 0.2398, 0.4879, 0.7], ["O", 0.534, 0.0017, 0.8337], ["Lu", 0.9302, 0.4053, 0.3086], ["La", 0.9269, 0.8327, 0.1966], ["La", 0.3501, 0.7, 0.2339], ["La", 0.2226, 0.3318, 0.9038], ["O", 0.8966, 0.1767, 0.9393], ["La", 0.9016, 0.7721, 0.8575], ["O", 0.9232, 0.1934, 0.5669], ["O", 0.299, 0.3413, 0.4938], ["O", 0.7868, 0.284, 0.3755], ["Lu", 0.0813, 0.5802, 0.043], ["O", 0.602, 0.4503, 0.233], ["O", 0.113, 0.2584, 0.7297], ["Lu", 0.206, 0.9974, 0.3121], ["O", 0.71, 0.8426, 0.8867], ["O", 0.5573, 0.1371, 0.2845], ["O", 0.9555, 0.679, 0.6629], ["O", 0.9824, 0.7955, 0.4222], ["La", 0.6343, 0.5724, 0.7449], ["O", 0.4908, 0.6538, 0.8612], ["La", 0.0109, 0.1498, 0.1161], ["O", 0.8815, 0.9263, 0.6868], ["O", 0.5247, 0.6943, 0.1109], ["Lu", 0.2618, 0.5333, 0.5049], ["O", 0.0741, 0.4822, 0.4738], ["O", 0.3104, 0.8121, 0.6597], ["Lu", 0.4076, 0.3759, 0.6497], ["O", 0.4179, 0.1867, 0.6731]]}, "structure_after_r2scan": {"lattice_angstrom": [[11.539, 0.029, -0.063], [0.029, 11.089, 0.112], [-0.063, 0.112, 11.144]], "sites_fractional": [["O", 0.6415, 0.2283, 0.0127], ["La", 0.4066, 0.105, 0.1186], ["O", 0.6307, 0.755, 0.6283], ["O", 0.0867, 0.5006, 0.2298], ["La", 0.8006, 0.7051, 0.4878], ["Lu", 0.5377, 0.5099, 0.4071], ["O", 0.9335, 0.9162, 0.9928], ["O", 0.1031, 0.7027, 0.9086], ["La", 0.4552, 0.1565, 0.4562], ["Lu", 0.5257, 0.8227, 0.9514], ["La", 0.9739, 0.1039, 0.7572], ["La", 0.1473, 0.8889, 0.9989], ["O", 0.5698, 0.9587, 0.0825], ["O", 0.3791, 0.318, 0.0993], ["Lu", 0.4601, 0.7746, 0.5481], ["La", 0.6704, 0.9571, 0.6821], ["O", 0.1088, 0.9445, 0.7806], ["La", 0.095, 0.8393, 0.5908], ["O", 0.5319, 0.9573, 0.5081], ["O", 0.3364, 0.8547, 0.9351], ["O", 0.3528, 0.5231, 0.3274], ["O", 0.9975, 0.4666, 0.8904], ["La", 0.491, 0.4848, 0.0291], ["O", 0.0207, 0.0088, 0.2631], ["O", 0.2775, 0.5394, 0.0038], ["La", 0.7419, 0.3199, 0.581], ["La", 0.7345, 0.5985, 0.1666], ["O", 0.1306, 0.0262, 0.4943], ["O", 0.6957, 0.5281, 0.5146], ["Lu", 0.6936, 0.2533, 0.2164], ["O", 0.2975, 0.1541, 0.3266], ["La", 0.2886, 0.6629, 0.8209], ["La", 0.8132, 0.3687, 0.9336], ["O", 0.1252, 0.3327, 0.0638], ["La", 0.3171, 0.014, 0.7649], ["O", 0.9104, 0.6582, 0.0716], ["O", 0.7448, 0.7888, 0.2835], ["La", 0.1497, 0.2362, 0.534], ["O", 0.3676, 0.9127, 0.2591], ["O", 0.1313, 0.7681, 0.1891], ["O", 0.4415, 0.5697, 0.5855], ["O", 0.2179, 0.7182, 0.4395], ["Lu", 0.5396, 0.1947, 0.8402], ["La", 0.2452, 0.3562, 0.2469], ["O", 0.543, 0.3393, 0.5155], ["O", 0.7006, 0.169, 0.7413], ["O", 0.0522, 0.2475, 0.3339], ["O", 0.8526, 0.3627, 0.1516], ["O", 0.8019, 0.0758, 0.1921], ["Lu", 0.0656, 0.6521, 0.3435], ["O", 0.8011, 0.448, 0.7343], ["La", 0.5798, 0.9053, 0.2864], ["La", 0.7438, 0.033, 0.9956], ["O", 0.5086, 0.712, 0.3774], ["O", 0.1955, 0.0622, 0.1129], ["O", 0.3672, 0.1539, 0.9159], ["O", 0.8801, 0.5838, 0.3363], ["O", 0.6904, 0.5346, 0.9637], ["O", 0.5025, 0.3894, 0.8176], ["La", 0.0044, 0.4812, 0.6864], ["La", 0.9146, 0.0852, 0.4184], ["O", 0.2377, 0.4763, 0.7029], ["O", 0.5272, 0.9923, 0.8214], ["Lu", 0.9383, 0.401, 0.3194], ["La", 0.9182, 0.8482, 0.1984], ["La", 0.3453, 0.7083, 0.2245], ["La", 0.2418, 0.321, 0.9077], ["O", 0.9032, 0.173, 0.9374], ["La", 0.8962, 0.7366, 0.8778], ["O", 0.952, 0.2605, 0.5974], ["O", 0.3049, 0.3483, 0.4877], ["O", 0.7996, 0.2666, 0.3834], ["Lu", 0.0822, 0.5484, 0.0408], ["O", 0.6095, 0.4407, 0.2356], ["O", 0.1563, 0.2002, 0.7511], ["Lu", 0.2014, 0.9934, 0.3057], ["O", 0.7125, 0.8378, 0.8779], ["O", 0.5585, 0.135, 0.2818], ["O", 0.9452, 0.6854, 0.6629], ["O", 0.9724, 0.8061, 0.4154], ["La", 0.6263, 0.5764, 0.7435], ["O", 0.4831, 0.654, 0.8603], ["La", 0.0076, 0.172, 0.1217], ["O", 0.8689, 0.9843, 0.6045], ["O", 0.5222, 0.692, 0.1114], ["Lu", 0.2628, 0.5415, 0.5042], ["O", 0.0815, 0.4939, 0.4803], ["O", 0.3106, 0.8193, 0.6599], ["Lu", 0.4099, 0.3768, 0.6506], ["O", 0.4164, 0.1836, 0.6709]]}, "run_times": ["r²SCAN and HSE06 on the channel's crystal in our DFT code (8 atoms): 8 s on 16 vCPUs (Intel Xeon).", "melt, quench and vibrations of the glass with PET-MAD, 6 runs (90 atoms): 1,186 to 3,933 s each on 4 vCPUs (AMD EPYC).", "r²SCAN relaxation of the glass in our DFT code, 6 runs (90 atoms): 345 to 924 s each on 16 vCPUs (AMD EPYC, Intel Xeon).", "levels of the glass in our DFT code, once with HSE06 and twice with dielectric-dependent PBE0, 6 runs (90 atoms): 463 to 1,477 s each on 16 vCPUs (Intel Xeon).", "melt and quench of the insulator on the channel with PET-MAD, 10 runs (265 atoms): 1,082 to 1,375 s each on 16 vCPUs (AMD EPYC).", "r²SCAN relaxation of the stack in our DFT code, 10 runs (361 atoms): 305 to 690 s each on 16 vCPUs (Intel Xeon)."]}